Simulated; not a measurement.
{"formula": "Ca3CuAu", "space_group": "C2/m", "property": "relaxed structure and formation energy", "method": {"name": "r²SCAN", "program": "dft", "known_error": "On alloys and other crystals with few anions or none in our tests, it missed measured formation enthalpies by 0.05 eV per atom and volumes by 1.5% on average. Its competing phases and elements may have used any of our builds. Put on one zero, their energies agreed within 0.13 meV per atom in nine of ten, but about one magnetic run in fifty ended in another state."}, "notes": ["A learned potential took the relaxation's first steps, and DFT finished it. No distortion of lower symmetry was looked for, except any that an order of spins or orbitals brings, so the crystal may be unstable against one.", "The values with spin–orbit coupling rest on a further run, with no atom moved. All the others leave it out.", "The hull is built from a list of measured and predicted phases of these elements, in the same method. Most of those were relaxed by a learned potential and then loosely by DFT, which in a few left the potential's cell as it was.", "In our tests the cohesive energies of 22 transition metals missed by 0.4 eV per atom on average, and a compound carries its elements' errors in proportion.", "The states at the Fermi level are averaged over about 0.1 eV.", "A label such as Ca1 counts that element's sites, in the structure's order.", "The formation energy is relative to fcc Ca, fcc Cu and fcc Au.", "Our list of phases has no other structure of this formula, so none was compared."], "values": {"formation_energy_eV_per_atom": -0.383, "energy_above_hull_meV_per_atom": 52, "cohesive_energy_eV_per_atom": 3.1, "band_gap_eV": 0.0, "states_at_fermi_level_per_eV_per_atom": 0.69, "unenhanced_sommerfeld_coefficient_mJ_per_K2_per_mol_of_atoms": 1.62, "density_g_per_cm3": 4.61, "volume_Å3_per_atom": 27.43, "magnetic_order": "none", "formation_energy_with_spin_orbit_eV_per_atom": -0.388, "band_gap_with_spin_orbit_eV": 0.0, "states_at_fermi_level_with_spin_orbit_per_eV_per_atom": 0.66, "dimensions_of_bonding": 3, "is_polar": false, "nearest_neighbours_Å": {"Cu–Cu": 2.47, "Ca–Cu": 2.83, "Ca–Au": 3.03}, "neighbours": {"Ca1": "4 Au (2 at 3.05 and 2 at 3.30 Å), 1 Cu at 3.43 Å and 7 Ca at 3.47 to 3.92 Å", "Ca2": "3 Cu (2 at 3.12 and 1 at 3.13 Å), 3 Au (2 at 3.17 and 1 at 3.32 Å) and 6 Ca (2 at 3.63, 2 at 3.69 and 2 at 3.89 Å)", "Ca3": "3 Cu (1 at 2.83 and 2 at 2.90 Å), 1 Au at 3.03 Å and 7 Ca at 3.53 to 3.92 Å", "Cu": "2 Cu at 2.47 Å (113° apart) and 7 Ca at 2.83 to 3.43 Å", "Au": "8 Ca at 3.03 to 3.32 Å and 1 Au at 3.38 Å"}, "lowest_mixture_of_other_formulas": [{"formula": "Ca5Au2", "space_group": "C2/c", "share_of_atoms": 0.7, "formation_energy_eV_per_atom": -0.573, "structure_is_from": "the Materials Project"}, {"formula": "CaCu5", "space_group": "P6/mmm", "share_of_atoms": 0.15, "formation_energy_eV_per_atom": -0.115, "structure_is_from": "the Materials Project"}, {"formula": "CaCu", "space_group": "P2_1/m", "share_of_atoms": 0.15, "formation_energy_eV_per_atom": -0.108, "structure_is_from": "the Materials Project"}], "energy_above_that_mixture_meV_per_atom": 52}, "structure": {"cell": {"a": 15.885, "b": 4.118, "c": 8.386, "beta": 90.14}, "sites": [["Ca", "4i", 0.0523, 0, 0.182], ["Ca", "4i", 0.2396, 0, 0.8183], ["Ca", "4i", 0.3948, 0, 0.4322], ["Cu", "4i", 0.217, 0, 0.4479], ["Au", "4i", 0.4006, 0, 0.0708]], "relaxed_in": "r²SCAN", "before_relaxation": {"source": "a calculated one from the Alexandria database", "space_group": "C2/m", "cell": {"a": 15.986, "b": 4.135, "c": 8.437, "beta": 90.57}, "sites": [["Ca", "4i", 0.0516, 0, 0.1848], ["Ca", "4i", 0.2409, 0, 0.8171], ["Ca", "4i", 0.3951, 0, 0.4334], ["Cu", "4i", 0.2155, 0, 0.4445], ["Au", "4i", 0.3992, 0, 0.0707]]}}, "notes_on_the_results": {"notes": ["No lower state came from starting with parallel or opposed spins."]}, "run_times": {"relaxation_and_ground_state": ["The learned potential PET-MAD, first guess at the structure, which DFT may not use (10 atoms): 12 s on 4 vCPUs (Intel Xeon).", "r²SCAN single point, 2 runs (10 atoms): 32 s (144 k-points, light settings) and 40 s (40 k-points, spin-polarised) on 4 vCPUs (Intel Xeon).", "r²SCAN single point, 9 runs (10 atoms): from 8 s to 30 s (both of those: 144 k-points, spin-polarised, light settings) on 16 vCPUs (Intel Xeon), summing to 2.6 min.", "r²SCAN relaxation, 2 runs (10 atoms): 25 s (162 k-points, 6 steps) and 48 s (384 k-points, 4 steps) on 16 vCPUs (Intel Xeon).", "r²SCAN single point with band energies (10 atoms, 200 k-points, bands at 239 k-points): 18 s on 16 vCPUs (Intel Xeon).", "r²SCAN single point with density of states (10 atoms, 80 k-points, 640-point k-mesh for the density of states): 13 s on 16 vCPUs (Intel Xeon).", "r²SCAN+SOC single point with density of states (10 atoms, 80 k-points, 640-point k-mesh for the density of states): 89 s on 16 vCPUs (Intel Xeon).", "Together these used 99 vCPU-minutes."]}}